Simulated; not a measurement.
{"formula": "C4H7I2NS2", "space_group": "Cc", "property": "band gap under pressure", "method": {"name": "r²SCAN+rVV10, from cells of slightly less and more volume with the shape and atoms relaxed, at 0 K", "program": "dft", "known_error": "In our tests of r²SCAN on nine mostly stiff crystals without moments, the gap's dE/d ln V was on average 1.0 eV from the measured one and its dE/dP 7 meV per GPa, though a soft crystal's error per GPa can be many times that."}, "notes": ["Its molecules, chains or layers are only weakly bound to one another, so the modulus, and any slope per GPa, is rough.", "The slopes leave out spin–orbit coupling, which can change them.", "The remaining notes are on the crystal's structure and ground state.", "In a crystal of molecules, the gap in r²SCAN+rVV10 was typically 35 to 45% narrower than by G₀W₀ in our tests.", "With spin–orbit coupling a gap in r²SCAN+rVV10 is usually too narrow, so it needn't be nearer the real one than the gap without."], "caution": "Some of these results are doubtful; see the notes after them.", "structure": {"cell": {"a": 16.003, "b": 5.895, "c": 12.451, "beta": 126.79}, "sites": [["C", "4a", 0, 0.0565, 0], ["C", "4a", 0.0287, 0.2048, 0.1171], ["C", "4a", 0.3782, 0.1443, 0.3886], ["C", "4a", 0.4079, 0.3873, 0.2541], ["H", "4a", 0.0401, 0.1088, 0.1994], ["H", "4a", 0.0685, 0.0201, 0.0035], ["H", "4a", 0.0981, 0.3062, 0.1548], ["H", "4a", 0.3355, 0.3152, 0.1683], ["H", "4a", 0.4028, 0.4278, 0.7479], ["H", "4a", 0.4733, 0.3293, 0.2549], ["H", "4a", 0.4641, 0.3954, 0.9963], ["N", "4a", 0.425, 0.3168, 0.3773], ["S", "4a", 0.2889, 0.0206, 0.7553], ["S", "4a", 0.4194, 0.0998, 0.5514], ["I", "4a", 0.1278, 0.4246, 0.4534], ["I", "4a", 0.2154, 0.2859, 0.8527]], "relaxed_in": "r²SCAN+rVV10", "starting_structure": "a measured one from the Crystallography Open Database"}, "values": {"gap_slope_with_pressure_meV_per_GPa": 44.9, "gap_slope_with_log_volume_eV": -0.53, "least_direct_gap_slope_with_log_volume_eV": -0.04, "hydrostatic_bulk_modulus_GPa": 11.7}, "ground_state": {"method": "r²SCAN+rVV10", "program": "dft", "energy_above_hull_meV_per_atom": 154, "band_gap_eV": 2.51, "band_gap_with_spin_orbit_eV": 2.26, "magnetic_order": "none"}, "notes_on_the_results": {"notes": ["With 2% less and more volume (steps of 0.02 in ln V), and the shape and atoms relaxed, the pressure changes by +0.25 and −0.22 GPa, which is a bulk modulus of 11.7 GPa. Each 1% of volume changes a by 0.32%, b by 0.23% and c by 0.43%, and the angles too.", "The r²SCAN+rVV10 gap changes by +7 meV when squeezed and by −14 meV when stretched, so dE/d ln V is −0.53 eV and dE/dP is 44.9 meV per GPa. The two sides differ, so that slope is rough.", "The least direct gap changes by +1 meV when squeezed and by −1 meV when stretched, so its dE/d ln V is −0.04 eV and its dE/dP is 3.8 meV per GPa.", "A slope of under 1 eV in the volume is within the method's error, so even its sign is unsure.", "The remaining notes are on the crystal's structure and ground state.", "Its volume ends 6% smaller than in the measured structure from which it began. The calculation leaves out thermal and zero-point expansion."]}, "run_times": {"this_property": ["r²SCAN+rVV10 relaxation in a fixed cell, 7 runs (32 atoms, 108 k-points): from 29 s (1 step) to 2.1 min (9 steps) on 16 vCPUs (Intel Xeon), summing to 10 min.", "r²SCAN+rVV10 single point with band energies, 3 runs (32 atoms, 24 k-points, bands at 51 k-points): 21 to 28 s each on 16 vCPUs (Intel Xeon), summing to 73 s.", "Together these used 3.1 vCPU-hours."]}}